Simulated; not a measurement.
{"series": "Capture at the (+2/+1) level of Al_Ga in crystalline InGaZnO₄, with Ga and Zn ordered in rows, alone and with a neighbouring defect", "what_changes": "the neighbour", "about": "These values are gathered from the members' own records, and the series may have further members that aren't given here. A pair of members is compared in the methods that have both. The methods disagree on it if two put it in opposite orders, each by more than any stated margin, and it's otherwise too close to tell if one is within that margin. Signs are counted likewise. A percentage is null where the mean size is within the margin. Agreement between methods doesn't show that they're right.", "quantities": [{"quantity": "the level above the valence band, in eV", "methods_and_checks": ["DFT, in supercells of 120 to 224 sites, with the screened hybrid HSE06, r²SCAN with 1/ε∞ of exact exchange (DD-r²SCAN), the middle-range hybrid HISS and plain r²SCAN. Each has its own band edges and its own curves, along the line between the two charges' minima. A small v is a vacancy. HSE06's levels passed their lab check, missing 55 measured ones, mostly in Si, Ge and GaN, by 0.13 eV on average (10% of the gap), while HISS's and r²SCAN's failed it. HSE06's differences within a host missed by 0.14 eV, nearly their own mean size, its only three in oxides were about 0.4 eV too shallow, and no gate oxide or silicon nitride was checked."], "members": [{"member": "Al_Ga–v_O", "note": "It lies on site 2 of O's 4 kinds (1 Ga and 3 In at a mean 2.15 Å in the crystal). +1 is never the stable charge. Its own record has further notes. It's outside the gap in r²SCAN.", "HSE06": 2.88, "DD-r²SCAN": 3.48, "HISS": 3.61, "r²SCAN": 1.83}, {"member": "Al_Ga–O_i", "note": "Its own record has further notes. It's outside the gap in r²SCAN.", "HSE06": 0.44, "DD-r²SCAN": 0.85, "HISS": 0.94, "r²SCAN": -0.62}, {"member": "Al_Ga–F_i", "note": "Its own record has further notes. It's outside the gap in r²SCAN. The search for starts, in HSE06 or r²SCAN, met a state well under its own lowest Al_Ga–F_i(+1), at this charge or another, in which the host had rearranged further or another defect had formed. That state wasn't taken as a start.", "HSE06": 0.06, "DD-r²SCAN": 0.67, "HISS": 0.55}], "agreement": {"margin": 0.03, "all methods": {"on_each_member's_sign": {"agree": 2, "disagree": 1}, "on_each_pair's_order": {"agree": 3, "disagree": 0}}, "DD-r²SCAN against HSE06": {"on_each_member's_sign": {"agree": 3, "disagree": 0}, "on_each_pair's_order": {"agree": 3, "disagree": 0}, "mean_difference": 0.54, "mean_absolute_difference_as_percent_of_the_mean_size": 47.9, "mean_absolute_difference_in_changes_between_members_as_percent_of_their_mean_size": 7.1}, "HISS against HSE06": {"on_each_member's_sign": {"agree": 3, "disagree": 0}, "on_each_pair's_order": {"agree": 3, "disagree": 0}, "mean_difference": 0.573, "mean_absolute_difference_as_percent_of_the_mean_size": 50.9, "mean_absolute_difference_in_changes_between_members_as_percent_of_their_mean_size": 8.5}, "r²SCAN against HSE06": {"on_each_member's_sign": {"agree": 1, "disagree": 1}, "on_each_pair's_order": {"agree": 1, "disagree": 0}, "mean_absolute_difference_as_percent_of_the_mean_size": 63.6}}}, {"quantity": "the mean of the two charges' relaxation energies, in eV", "methods_and_checks": ["DFT, in supercells of 120 to 224 sites, with the screened hybrid HSE06, r²SCAN with 1/ε∞ of exact exchange (DD-r²SCAN), the middle-range hybrid HISS and plain r²SCAN. Each has its own band edges and its own curves, along the line between the two charges' minima. A small v is a vacancy. These missed their lab check: 20 in HSE06, mostly in GaN, were too large by 0.17 eV on average (53% of their mean), as an offset and not a factor, though changes within a host were good to 28%."], "members": [{"member": "Al_Ga–v_O", "note": "It lies on site 2 of O's 4 kinds (1 Ga and 3 In at a mean 2.15 Å in the crystal). +1 is never the stable charge. Its own record has further notes. HSE06's, DD-r²SCAN's, HISS's and r²SCAN's rest on an extended curve.", "HSE06": 0.83, "DD-r²SCAN": 0.98, "r²SCAN": 0.7}, {"member": "Al_Ga–O_i", "note": "Its own record has further notes. HSE06's, DD-r²SCAN's, HISS's and r²SCAN's rest on an extended curve. In HISS the relaxation energy of Al_Ga–O_i(+2) is from a calculated point that the curves leave out, where the carrier has partly spread.", "HSE06": 3.31, "DD-r²SCAN": 3.68}, {"member": "Al_Ga–F_i", "note": "Its own record has further notes. HSE06's, DD-r²SCAN's and HISS's rest on an extended curve.", "HSE06": 1.04, "DD-r²SCAN": 1.31, "HISS": 1.43}]}, {"quantity": "the classical barrier to capturing an electron, in eV, where the level is in the gap and the curves give one under 2.5", "methods_and_checks": ["DFT, in supercells of 120 to 224 sites, with the screened hybrid HSE06, r²SCAN with 1/ε∞ of exact exchange (DD-r²SCAN), the middle-range hybrid HISS and plain r²SCAN. Each has its own band edges and its own curves, along the line between the two charges' minima. A small v is a vacancy. These missed their lab check: half of 16 in HSE06 were 0.12 to 2.3 eV where the measured activation energy is under 0.09, so a high one doesn't show that the real capture is slow."], "members": [{"member": "Al_Ga–v_O", "note": "It lies on site 2 of O's 4 kinds (1 Ga and 3 In at a mean 2.15 Å in the crystal). +1 is never the stable charge. Its own record has further notes. HSE06's, DD-r²SCAN's and HISS's rest on an extended curve.", "DD-r²SCAN": 0.02, "HISS": 0.07}, {"member": "Al_Ga–O_i", "note": "Its own record has further notes. HSE06's is 0.2 to 0.4, by where the extension begins."}, {"member": "Al_Ga–F_i", "note": "Its own record has further notes. HSE06's, DD-r²SCAN's and HISS's rest on an extended curve."}]}, {"quantity": "the classical barrier to capturing a hole, in eV, where the level is in the gap and the curves give one under 2.5", "methods_and_checks": ["DFT, in supercells of 120 to 224 sites, with the screened hybrid HSE06, r²SCAN with 1/ε∞ of exact exchange (DD-r²SCAN), the middle-range hybrid HISS and plain r²SCAN. Each has its own band edges and its own curves, along the line between the two charges' minima. A small v is a vacancy. These missed their lab check: half of 16 in HSE06 were 0.12 to 2.3 eV where the measured activation energy is under 0.09, so a high one doesn't show that the real capture is slow."], "members": [{"member": "Al_Ga–v_O", "note": "It lies on site 2 of O's 4 kinds (1 Ga and 3 In at a mean 2.15 Å in the crystal). +1 is never the stable charge. Its own record has further notes."}, {"member": "Al_Ga–O_i", "note": "Its own record has further notes."}, {"member": "Al_Ga–F_i", "note": "Its own record has further notes. DD-r²SCAN's rests on an extended curve.", "DD-r²SCAN": 0.06}]}]}